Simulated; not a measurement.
{"formula": "HgCdTe2", "space_group": "P3m1", "property": "point defect", "of": {"defect": "Cd vacancy"}, "method": {"name": "r²SCAN+rVV10 supercell at one k-point, searched from several starting structures in PBEsol, corrected for its size, and set against HSE06's band edges", "program": "VASP 6.6.1, with our DFT code for the band edges and the permittivity, and pydefect 0.10.1 for the correction", "known_error": "This sort of defect wasn't checked systematically, but donors' levels deeper than 0.1 eV were 0.4 eV from measured ones on average, and anion vacancies' 0.6 eV; formation energies were 0.5 eV off for Schottky and Frenkel pairs, nearly all in halides, and a like calculation of neutral oxygen vacancies was 0.8 eV off."}, "notes": ["Only the nearest neighbours are listed, so longer bonds may be left out.", "The remaining notes are on the crystal's structure and ground state.", "With spin–orbit coupling a gap in r²SCAN+rVV10 is usually too narrow, so it needn't be nearer the real one than the gap without."], "caution": "Some of these results are doubtful; see the notes after them.", "values": {"host_band_gap_eV": 0.61, "stable_charges": [2, -1, -2], "further_charges_may_be_stable": true, "transition_levels": [{"charges": "+2/-1", "above_valence_band_eV": 0.12, "below_conduction_band_eV": 0.49}, {"charges": "-1/-2", "above_valence_band_eV": 0.17, "below_conduction_band_eV": 0.44, "kind": "shallow acceptor"}], "formation_energy_with_fermi_level_at_valence_band_top_eV": {"+4": 2.13, "+3": 1.74, "+2": 1.28, "0": 1.54, "-1": 1.64, "-2": 1.81}, "formation_energy_with_fermi_level_in_mid_gap_eV": 1.2, "growth_for_these_energies": {"favours_the_defect": "most", "chemical_potentials_from_elements_at_0_K_eV": {"Cd": -1.03}, "in_equilibrium_with": ["the phases into which the crystal would decompose, in its place", "elemental Te", "solid CdTe from the Materials Project"]}, "opposite_growth": {"chemical_potentials_from_elements_at_0_K_eV": {"Cd": -0.71}, "in_equilibrium_with": ["the phases into which the crystal would decompose, in its place", "elemental Hg", "solid CdTe from the Materials Project", "solid HgTe from the Materials Project"], "adds_to_formation_energy_eV": 0.32}}, "structure": {"cell": {"a": 4.606, "c": 7.556}, "sites": [["Hg", "1a", 0, 0, 0], ["Cd", "1b", "1/3", "2/3", 0.4985], ["Te", "1a", 0, 0, 0.3747], ["Te", "1b", "1/3", "2/3", 0.8731]], "relaxed_in": "r²SCAN+rVV10", "starting_structure": "a calculated one from the Open Quantum Materials Database"}, "ground_state": {"method": "r²SCAN+rVV10", "program": "our DFT code", "energy_above_hull_meV_per_atom": 9, "magnetic_order": "none"}, "notes_on_the_results": {"notes": ["Charges from +4 to −2 were calculated, in a supercell of 48 atoms whose images lie 11.9 Å apart. There, at one mean-value k-point, away from Γ, VASP relaxed 32 defect structures with PBEsol, and then, with r²SCAN+rVV10, the best at each charge that the defect held. A relaxation stops, often at its first step in the second functional, once it is predicted to gain under 4 meV more in the first or 8 meV in the second, and that gain is counted. One that runs out of steps may have up to 50 meV left. The size correction (after Kumagai and Oba) uses a static permittivity of 14.0 to 14.4 by axis, from our DFT code's perturbation theory with r²SCAN. That functional gives this crystal a direct gap of only 0.24 eV, so the permittivity is a rough one, from a coarse k-mesh that avoids the points of high symmetry.", "Aligned by the mean electrostatic potential, HSE06's valence-band top lies 0.20 eV below r²SCAN+rVV10's, and its conduction-band bottom 0.21 eV above r²SCAN+rVV10's, whose gap is 0.20 eV with the supercell's settings. Spin–orbit coupling is left out, and may narrow that gap by up to a few tenths of an eV. Unless it is said below, a deep level stays put while those edges move, so its depth changes by that edge's shift.", "The level (+2/−1) takes more than one electron at once (negative U), and there the charge +1 lies at most 0.24 eV higher (as −1 with free holes) and 0 lies 0.02 eV higher. The level (−1/−2) is shallow: no deeper state of its hole was found by a search that began in PBEsol, and a hydrogen-like model with a calculated band mass of 0.63 free-electron masses binds it by roughly 0.17 eV.", "At a charge of −2, its 4 nearest Te (at first 2.82 Å away) move about 0.3 Å inwards. At a charge of +2, one Te atom nearby moves 2.4 Å, and then has 2 Te at 2.80 Å.", "At a charge of 0 it or the atoms near it can rearrange, but the best such structure that was found misses being stable by 0.02 eV where it comes nearest: one Te atom nearby moves 1.1 Å towards the site, and then has 1 Te at 2.83 Å and 2 Cd at 2.86 to 2.88 Å, while one other Te atom moves 0.7 Å towards the site.", "These energies put the crystal 9 meV per atom above its competing phases of other formulas, which is within the functional's error, so it is taken as level with them, which narrows the chemical potentials' range or fixes them.", "At a charge of 0 or above, the vacancy's holes can bond the anions around it in many ways. So further starting structures brought those anions together, or moved one towards the empty site. The most promising new structures, if any, were also relaxed in r²SCAN+rVV10, and count where it finds them clearly lower. A still lower one isn't ruled out. That near the valence-band top, and at so high a charge, (+2/−1) may not lie in the gap at all, given the error of the correction for the cell's size.", "Another form of this crystal is 5 meV per atom lower, so this one may be unstable to a distortion that this supercell can't hold.", "The remaining notes are on the crystal's structure and ground state.", "In r²SCAN+rVV10, a gap as narrow as this crystal's is often half the real one, or less."]}, "run_times": {"this_property": ["Our DFT code, r²SCAN single point, 2 runs (4 atoms): 4 s (75 k-points) and 8 s (320 k-points) on 4 vCPUs (AMD EPYC).", "Our DFT code, r²SCAN single point with band energies, 4 runs (4 atoms, 196 k-points): from 7 s (bands at 7 k-points) to 11 s (bands at 117 k-points) on 4 vCPUs (AMD EPYC), summing to 35 s.", "Our DFT code, HSE06 single point (4 atoms, 144 k-points): 26 s on 16 vCPUs (AMD EPYC).", "Our DFT code, HSE06 single point with band energies (4 atoms, 144 k-points, bands at 4 k-points): 45 s on 16 vCPUs (AMD EPYC).", "Our DFT code, r²SCAN DFPT permittivity and Born charges with their ground state (4 atoms, 75 k-points): 2.5 min on 4 vCPUs (AMD EPYC).", "Our DFT code, r²SCAN DFPT Γ-point phonons with their ground state (4 atoms, 75 k-points): 6.7 min on 4 vCPUs (AMD EPYC).", "pydefect, finite-size charge corrections, 27 runs: 2 to 3 s each on 4 vCPUs, summing to 78 s.", "Its runs, timed or not, include those on the perfect crystal, and any on an element, but not those behind its hull of competing phases."]}}